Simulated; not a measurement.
{"material": "ZrO2 with Ce on 6.25% of the cation sites, as a (111) film at -1% biaxial strain", "series": ["Fluorite oxides with 2 Ce on cation sites, in a cell of 32 formula units, as a (111) film at -1% strain: the host changes", "ZrO2 with 2 X on cation sites, in a cell of 32 formula units, as a (111) film at -1% strain: the element X changes", "ZrO2 with 2 Ce on cation sites, in a cell of 32 formula units, as a (111) film: the strain changes"], "method": "Plane-wave PAW DFT in our DFT code, with static nuclei, in a neutral periodic cell of 32 formula units, Zr30Ce2O64. Structures were searched with the learned potential PET-MAD, which also proposed the steps, and relaxed on r²SCAN+rVV10's forces at the k-point (¼, ¼, ¼). Values in r²SCAN, PBEsol and LDA are each relaxed again in that functional, on its own lattice, and HSE06's are single points on the r²SCAN+rVV10 structures. Energies, gaps and charges are taken on four k-points that include Γ, after a search for lower electronic states, which also tries spin in the main method, and in the others if the gap is narrow. A gap is between the last filled and the first empty level there, a defect's included. The smooth cutoff is centred at 570 eV, or 510 eV in HSE06. The film is a bulk cell with no surfaces, whose plane is held at this strain from the same composition's stress-free polar phase (positive is tensile). It can stretch and shear out of that plane. The polar phase's long axis is a, its polar and spacer layers alternate along b, and its polar axis is c. Space groups are those of the pure oxides. Each phase was tested for a plateau by relaxing its atoms further, towards 0.001 eV/Å, and then its cell if they moved, and any fall of over 0.5 meV per formula unit was kept. The cations are in one fixed quasi-random arrangement. Coordinations are Hoppe's effective ones, with their weighted bond lengths. The search for the tetragonal phase leans against forms in which Hf and Zr lose their eighth bond, and of two searches for a sevenfold phase, one that keeps it whole is preferred to one that half collapses. Each rival phase is clamped to the same plane, in the lowest of the orientations that fit it best. The polar phase has the film's named orientation, and is listed again in its own lowest one, which is the fair match for its rivals. Lattices are in the first one's axes. The orientations that are tried follow the pure phase's shape and symmetry, so with dopants or vacancies an untried one can lie lower. The other methods keep the main one's orientations, which needn't be their lowest, as the functionals differ in how far they favour a denser one. A phase that wasn't found may last in an orientation that fits less well. Two cells' levels are lined up by the mean electrostatic potential at their O atoms. There is no vibrational, surface or interface energy.", "known_errors": ["The checks against measurements give mean differences, for r²SCAN+rVV10 unless another method is named. Our marks were set beforehand. A value's is in brackets, and changes between compositions or stresses have to be within 50% of their size, with 80% going the right way.", "The polar phase's lattice constants, against measured ones of HfO2 with Ce, Y or Zr and of ZrO2: 0.6% off on 16 values (mark 1%). This met our marks.", "The HSE06 gap, against a film of Hf0.5Zr0.5O2: 6% too high on 1 value (mark 10%). This met our marks.", "The tetragonal phase's energy over the monoclinic's at 0 K, against the heats of that change in hot HfO2 and ZrO2: 28% too high on 2 values (mark 30%); the change is 98% off. This missed our marks.", "Whether the dopants with which one lab found a high remanent polarisation (Y, La, Sr, Ba, Nd, Sm and Er) favour polar over monoclinic HfO2, at 6.25%, more than those with a low one (Al, Ga, In, Mg, Co and Ni): 42 of 42 pairs go the right way. This met our marks. The order within either group wasn't tested.", "Which way HfO2's phases move with more Y, Sr, Ba, Mg or Ce, against experiment: 5 of 6 go the right way. This met our marks. The wrong one is Mg's.", "Other dopants weren't checked, nor the effects of vacancies or strain.", "VASP's r²SCAN+rVV10 differs by 6% on 23 energies (of 36 meV per formula unit on average).", "In undoped crystals, on 33 energies (of 47 meV per formula unit on average), the differences from the RPA are 6% for r²SCAN+rVV10, 33% for r²SCAN, 13% for PBEsol, 35% for LDA and 50% for HSE06.", "A doped cell's stress-free phases are searched twice, the second time harder. So a lower form may remain.", "Another quasi-random arrangement of the dopants changed 84 energies between phases by 24% on average, and 28 meV per formula unit at most."], "energy_over_the_polar_phase_meV_per_formula_unit": {"antipolar orthorhombic (Pbca)": {"r²SCAN+rVV10": -10.9, "r²SCAN": -7.1, "PBEsol": -7.9, "LDA": -9.5, "HSE06": -4.5, "methods_agree_on_the_sign": "yes"}, "tetragonal (P4₂/nmc)": {"r²SCAN+rVV10": 12.7, "r²SCAN": 17.5, "PBEsol": 10.7, "LDA": -7.7, "HSE06": 18.9, "methods_agree_on_the_sign": "no"}, "best-oriented polar": {"r²SCAN+rVV10": 0.0, "r²SCAN": 0.0, "PBEsol": 0.0, "LDA": 0.0, "HSE06": 0.0, "methods_agree_on_the_sign": "too close to tell"}}, "lowest_of_these": {"r²SCAN+rVV10": "antipolar", "r²SCAN": "antipolar", "PBEsol": "antipolar", "LDA": "antipolar or tetragonal (within 2 meV)", "HSE06": "antipolar"}, "changes": {"from": "ZrO2 with Ce on 6.25% of the cation sites, as a (111) film at 0% biaxial strain", "the antipolar orthorhombic (Pbca) phase's energy over that of the polar phase in the film's named orientation, in meV per formula unit": {"r²SCAN+rVV10": -1.8, "r²SCAN": -1.9, "PBEsol": -1.2, "LDA": -0.8, "HSE06": -2.0, "methods_agree_on_the_sign": "too close to tell"}, "the tetragonal (P4₂/nmc) phase's energy over that of the polar phase in the film's named orientation, in meV per formula unit": {"r²SCAN+rVV10": -4.8, "r²SCAN": -4.3, "PBEsol": -5.0, "LDA": -7.0, "HSE06": -4.6, "methods_agree_on_the_sign": "yes"}, "the best-oriented polar phase's energy over that of the polar phase in the film's named orientation, in meV per formula unit": {"r²SCAN+rVV10": 0.0, "r²SCAN": 0.0, "PBEsol": 0.0, "LDA": 0.0, "HSE06": 0.0, "methods_agree_on_the_sign": "too close to tell"}, "the polar phase's gap, in eV": {"r²SCAN+rVV10": 0.04, "r²SCAN": 0.04, "PBEsol": 0.04, "LDA": 0.04, "HSE06": 0.05, "methods_agree_on_the_sign": "yes"}, "the polar phase's last filled and first empty levels, in eV": {"HSE06": [0.0, 0.05]}}, "phases": {"polar orthorhombic (Pca2₁)": {"search": "PET-MAD relaxed 17 starts, of which 17 kept this phase, and r²SCAN+rVV10 refined 1.", "r²SCAN+rVV10": {"a_b_c_A": [5.261, 5.074, 5.099], "angles_deg": [89.1, 89.3, 89.3], "volume_per_cation_site_A3": 34.02, "by_element": {"Ce": {"coordination": 6.7, "bond_A": 2.261, "bader_charge_e": 2.41}, "Zr": {"coordination": 6.8, "bond_A": 2.143, "bader_charge_e": 2.69}, "O": {"coordination": 3.4, "bond_A": 2.147, "bader_charge_e": -1.34}}, "mean_anion_shifts_from_fluorite_A": {"tetragonal_along_a": 0.349, "polar_along_c": 0.283, "antipolar_along_c": 0.278}, "mean_stress_in_the_plane_GPa": -3.6, "rms_shift_from_the_pure_phase_A": 0.07}, "r²SCAN": {"a_b_c_A": [5.277, 5.085, 5.114], "angles_deg": [89.1, 89.3, 89.3]}, "PBEsol": {"a_b_c_A": [5.246, 5.063, 5.088], "angles_deg": [89.1, 89.3, 89.3]}, "LDA": {"a_b_c_A": [5.202, 5.03, 5.049], "angles_deg": [89.1, 89.3, 89.3]}, "gap_eV": {"r²SCAN+rVV10": 2.4, "r²SCAN": 2.36, "PBEsol": 2.12, "LDA": 2.19, "HSE06": 4.02}}, "monoclinic (P2₁/c)": {"search": "PET-MAD relaxed 18 starts, of which 18 kept this phase, and r²SCAN+rVV10 refined 2.", "not_found": "In r²SCAN+rVV10 it relaxed to a structure nearer to the tetragonal phase. It ended 0.27 Å rms from the pure tetragonal phase, with 0 atoms over 0.7 Å from its sites, and 50% of the way to the monoclinic phase. That end lies at +29.4 meV per formula unit from the polar phase."}, "antipolar orthorhombic (Pbca)": {"search": "PET-MAD relaxed 20 starts, of which 20 kept this phase, and r²SCAN+rVV10 refined 2.", "r²SCAN+rVV10": {"a_b_c_A": [5.258, 5.053, 5.09], "angles_deg": [89.5, 89.4, 89.6], "volume_per_cation_site_A3": 33.81, "by_element": {"Ce": {"coordination": 6.8, "bond_A": 2.258, "bader_charge_e": 2.41}, "Zr": {"coordination": 6.8, "bond_A": 2.146, "bader_charge_e": 2.69}, "O": {"coordination": 3.4, "bond_A": 2.149, "bader_charge_e": -1.34}}, "mean_stress_in_the_plane_GPa": -3.2}, "r²SCAN": {"a_b_c_A": [5.27, 5.066, 5.105], "angles_deg": [89.4, 89.5, 89.6]}, "PBEsol": {"a_b_c_A": [5.244, 5.043, 5.078], "angles_deg": [89.5, 89.4, 89.5]}, "LDA": {"a_b_c_A": [5.204, 5.009, 5.038], "angles_deg": [89.5, 89.4, 89.5]}, "gap_eV": {"r²SCAN+rVV10": 2.58, "r²SCAN": 2.53, "PBEsol": 2.29, "LDA": 2.35, "HSE06": 4.19}, "last_filled_and_first_empty_levels'_shifts_from_the_polar_phase_eV": {"HSE06": [-0.13, 0.04]}}, "tetragonal (P4₂/nmc)": {"search": "PET-MAD relaxed 19 starts, of which 19 kept this phase, and r²SCAN+rVV10 refined 4.", "r²SCAN+rVV10": {"a_b_c_A": [5.218, 5.091, 5.096], "angles_deg": [89.0, 89.8, 89.6], "volume_per_cation_site_A3": 33.83, "by_element": {"Ce": {"coordination": 7.6, "bond_A": 2.29, "bader_charge_e": 2.42}, "Zr": {"coordination": 6.7, "bond_A": 2.156, "bader_charge_e": 2.7}, "O": {"coordination": 3.4, "bond_A": 2.164, "bader_charge_e": -1.34}}, "mean_stress_in_the_plane_GPa": -1.6, "rms_shift_from_the_pure_phase_A": 0.06, "share_of_Hf_and_Zr_with_eight_bonds_of_those_that_vacancies_allow": 1}, "r²SCAN": {"a_b_c_A": [5.246, 5.103, 5.108], "angles_deg": [89.0, 89.7, 89.5]}, "PBEsol": {"a_b_c_A": [5.195, 5.078, 5.083], "angles_deg": [89.0, 89.9, 89.7]}, "LDA": {"a_b_c_A": [5.131, 5.04, 5.046], "angles_deg": [89.0, 90.1, 90.0]}, "gap_eV": {"r²SCAN+rVV10": 2.78, "r²SCAN": 2.71, "PBEsol": 2.49, "LDA": 2.59, "HSE06": 4.31}, "last_filled_and_first_empty_levels'_shifts_from_the_polar_phase_eV": {"HSE06": [-0.2, 0.09]}}, "best-oriented polar": {"search": "PET-MAD relaxed 21 starts, of which 21 kept this phase, and r²SCAN+rVV10 refined 2.", "r²SCAN+rVV10": {"a_b_c_A": [5.261, 5.074, 5.099], "angles_deg": [89.1, 89.3, 89.3], "volume_per_cation_site_A3": 34.02, "by_element": {"Ce": {"coordination": 6.7, "bond_A": 2.261, "bader_charge_e": 2.41}, "Zr": {"coordination": 6.8, "bond_A": 2.143, "bader_charge_e": 2.69}, "O": {"coordination": 3.4, "bond_A": 2.147, "bader_charge_e": -1.34}}, "mean_stress_in_the_plane_GPa": -3.6}, "r²SCAN": {"a_b_c_A": [5.277, 5.085, 5.114], "angles_deg": [89.1, 89.3, 89.3]}, "PBEsol": {"a_b_c_A": [5.246, 5.063, 5.088], "angles_deg": [89.1, 89.3, 89.3]}, "LDA": {"a_b_c_A": [5.202, 5.03, 5.049], "angles_deg": [89.1, 89.3, 89.3]}, "gap_eV": {"r²SCAN+rVV10": 2.4, "r²SCAN": 2.36, "PBEsol": 2.12, "LDA": 2.19, "HSE06": 4.02}, "last_filled_and_first_empty_levels'_shifts_from_the_polar_phase_eV": {"HSE06": [0.0, 0.0]}}, "non-polar orthorhombic (Pbcn)": {"not_found": "It wasn't found without stress, so it wasn't tried as a film."}}, "r²SCAN+rVV10_structure_of_the_polar_phase": {"cell_A": [[10.522, 0.074, 0.08], [0.05, 10.147, 0.08], [0.05, 0.074, 10.198]], "fractional_positions": {"Ce": "0.0096 0.0001 0.0064; 0.2410 0.5036 0.2551", "Zr": "0.0146 0.0087 0.4999; 0.9832 0.2436 0.2514; 0.9836 0.2426 0.7506; 0.0142 0.5091 0.9980; 0.0123 0.5084 0.5039; 0.9838 0.7391 0.2510; 0.9845 0.7396 0.7455; 0.2384 0.0104 0.2536; 0.2342 0.0105 0.7485; 0.2655 0.2381 0.9953; 0.2661 0.2393 0.5022; 0.2347 0.5089 0.7509; 0.2677 0.7398 0.9998; 0.2664 0.7457 0.5036; 0.5159 0.0069 0.9981; 0.5164 0.0094 0.5000; 0.4860 0.2399 0.2463; 0.4848 0.2419 0.7493; 0.5149 0.5072 0.9984; 0.5151 0.5100 0.4998; 0.4867 0.7458 0.2491; 0.4847 0.7424 0.7493; 0.7351 0.0110 0.2497; 0.7347 0.0097 0.7491; 0.7634 0.2451 0.0001; 0.7656 0.2425 0.5000; 0.7340 0.5103 0.2504; 0.7337 0.5092 0.7480; 0.7643 0.7378 0.9970; 0.7649 0.7434 0.5000", "O": "0.1357 0.1461 0.1287; 0.1167 0.1476 0.3770; 0.1317 0.1452 0.6249; 0.1209 0.1493 0.8719; 0.0618 0.4097 0.1785; 0.1768 0.4080 0.4455; 0.0632 0.4142 0.6881; 0.1850 0.4120 0.9340; 0.1273 0.6526 0.1217; 0.1144 0.6478 0.3807; 0.1337 0.6443 0.6256; 0.1164 0.6437 0.8734; 0.0723 0.9110 0.2006; 0.1875 0.9162 0.4389; 0.0661 0.9112 0.6826; 0.1884 0.9067 0.9262; 0.3853 0.1021 0.1243; 0.3688 0.1099 0.3754; 0.3839 0.1074 0.6248; 0.3675 0.1040 0.8734; 0.3199 0.3307 0.1712; 0.4257 0.3503 0.4201; 0.3158 0.3396 0.6804; 0.4339 0.3405 0.9274; 0.3908 0.6134 0.1225; 0.3719 0.6168 0.3810; 0.3836 0.6070 0.6276; 0.3664 0.6057 0.8753; 0.3179 0.8417 0.1801; 0.4344 0.8469 0.4288; 0.3178 0.8414 0.6806; 0.4365 0.8396 0.9296; 0.6323 0.1449 0.1246; 0.6167 0.1469 0.3758; 0.6336 0.1453 0.6252; 0.6143 0.1445 0.8755; 0.5654 0.4114 0.1788; 0.6808 0.4106 0.4301; 0.5660 0.4103 0.6788; 0.6821 0.4109 0.9275; 0.6349 0.6453 0.1259; 0.6170 0.6469 0.3760; 0.6325 0.6452 0.6250; 0.6160 0.6446 0.8751; 0.5714 0.9111 0.1797; 0.6840 0.9112 0.4276; 0.5673 0.9111 0.6796; 0.6856 0.9100 0.9287; 0.8777 0.1155 0.1313; 0.8661 0.1069 0.3772; 0.8839 0.1076 0.6259; 0.8595 0.1130 0.8726; 0.8138 0.3439 0.1803; 0.9314 0.3430 0.4293; 0.8164 0.3426 0.6772; 0.9337 0.3398 0.9321; 0.8816 0.6072 0.1250; 0.8651 0.6081 0.3750; 0.8813 0.6076 0.6249; 0.8650 0.6011 0.8734; 0.8259 0.8499 0.1689; 0.9333 0.8410 0.4317; 0.8159 0.8416 0.6775; 0.9310 0.8287 0.9217"}}, "run_times": ["one phase's search with PET-MAD, and its r²SCAN+rVV10 relaxations in our DFT code, 10 runs (96 atoms): 181 to 484 s each on 4 vCPUs (AMD EPYC).", "tighter r²SCAN+rVV10 relaxations of the phases in our DFT code, 5 runs (96 atoms): 58 to 183 s each on 8 vCPUs (AMD EPYC, Intel Xeon).", "one phase's r²SCAN+rVV10 relaxations in our DFT code as a clamped film, with starts and steps from PET-MAD, 5 runs (96 atoms): 164 to 514 s each on 8 vCPUs (AMD EPYC, Intel Xeon).", "r²SCAN+rVV10 single points in our DFT code, with a search for lower electronic states and Bader charges (96 atoms): 2,051 s on 8 vCPUs (AMD EPYC).", "the phases, bands and saddle relaxed again in r²SCAN, in our DFT code, with steps from PET-MAD (96 atoms): 3,076 s on 8 vCPUs (Intel Xeon).", "tighter r²SCAN relaxations of the phases in our DFT code (96 atoms): 180 s on 8 vCPUs (AMD EPYC).", "r²SCAN single points in our DFT code, with a search for lower electronic states (96 atoms): 1,529 s on 8 vCPUs (Intel Xeon).", "the phases, bands and saddle relaxed again in PBEsol, in our DFT code, with steps from PET-MAD (96 atoms): 1,389 s on 8 vCPUs (AMD EPYC).", "tighter PBEsol relaxations of the phases in our DFT code (96 atoms): 164 s on 8 vCPUs (AMD EPYC).", "PBEsol single points in our DFT code, with a search for lower electronic states (96 atoms): 275 s on 8 vCPUs (AMD EPYC).", "the phases, bands and saddle relaxed again in LDA, in our DFT code, with steps from PET-MAD (96 atoms): 2,433 s on 8 vCPUs (AMD EPYC).", "tighter LDA relaxations of the phases in our DFT code (96 atoms): 234 s on 8 vCPUs (Intel Xeon).", "LDA single points in our DFT code, with a search for lower electronic states (96 atoms): 295 s on 8 vCPUs (AMD EPYC).", "HSE06 single points in our DFT code, with a search for lower electronic states (96 atoms): 84 s on one H100."]}